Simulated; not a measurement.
{"formula": "FeSbF4", "space_group": "C2/m", "property": "dielectric response", "method": {"name": "PBEsol+U (U = 3.5 eV on Fe) perturbation theory, at 0 K, in its magnetic order", "program": "dft", "known_error": "In our tests of PBEsol on magnetic insulators, nearly all with a U, the electronic permittivity was typically 17% above the measured one (17 crystals, whose mean errors ran from 5 to 40%), and the static one typically 15% off, mostly too high, and at worst by about 43% (19, many measured at room temperature)."}, "notes": ["The values leave out spin–orbit coupling.", "The remaining notes are on the crystal's structure and ground state.", "In our tests on five chlorides and bromides, the gap in r²SCAN with a U was up to 1.5 eV too narrow. We have tested no fluoride, whose gap may be several eV too narrow.", "r²SCAN+U can choose the wrong magnetic order, or give one to a crystal that really has none."], "caution": "Some of these results are doubtful; see the notes after them.", "structure": {"cell": {"a": 14.043, "b": 4.568, "c": 7.25, "beta": 118.93}, "sites": [["Fe", "4i", 0.1068, 0, 0.2314], ["Sb", "4i", 0.2135, 0, 0.84], ["F", "4i", 0.0529, 0, 0.8972], ["F", "4i", 0.1141, 0, 0.5207], ["F", "4i", 0.2573, 0, 0.3095], ["F", "4i", 0.353, 0, 0.8096]], "relaxed_in": "r²SCAN+U (U = 2.5 eV on Fe)", "starting_structure": "a calculated one from the Alexandria database"}, "values": {"static_permittivity": null, "electronic_permittivity": null, "ionic_permittivity": null, "refractive_index": null, "principal_refractive_indices": null, "birefringence": null, "reflectance_below_the_gap": null, "electronic_polarisability_Å3_per_formula_unit": null, "static_permittivity_tensor": null, "electronic_permittivity_tensor": null, "born_charges_e": null, "infrared_active_frequencies_cm-1": null, "permittivity_that_each_adds": null, "other_optical_frequencies_cm-1": null, "highest_polar_longitudinal_frequency_cm-1": null}, "ground_state": {"method": "r²SCAN+U", "program": "dft", "energy_above_hull_meV_per_atom": 281, "magnetic_order": "antiferromagnetic"}, "notes_on_the_results": {"notes": ["In r²SCAN+U the gap is under 0.3 eV, so the crystal was relaxed again in PBEsol+U, with a U of 3.5 eV on Fe. These results are for that crystal, and the structure that is given is the one from which it began. The new cell is 0.7% smaller, and its gap on the k-mesh is 0.06 eV.", "The numbers that follow are only as calculated, and are too unsure to count as results. In PBEsol+U the gap is only 0.06 eV, under our limit of 0.1 eV, below which the response to a field may not be converged. The response to a field didn't converge with the k-points. The DFT code puts the error of ε∞ at 9.9e+02.", "Electronic permittivity ε∞, with the ions held: 174.63 along b, and from 4.01 to 6.25 in the plane of a and c, with a mean of 61.63. Well below the gap and above the vibrations, the mean gives a refractive index of 7.850, and the birefringence is 11.212. The least direct gap is only 0.06 eV in PBEsol+U, whose gaps are usually too narrow, so the electronic permittivity and the figures that grow with it may be too large. In our tests r²SCAN's ε∞ was 7% above measurement in GaAs, but 29% in Cu₂O, whose band edge has d states.", "Born charges in e, as means over directions: Fe +2.77, Sb +3.28 (principal values +2.85, +3.27 and +3.72), F1 −1.33 (principal values −2.55, −1.03 and −0.41), F2 −1.74 (principal values −3.55, −1.14 and −0.54), F3 −1.63 (principal values −2.65, −1.56 and −0.68), F4 −1.35 (principal values −1.97, −1.67 and −0.42).", "The static permittivity is too unsure to count as a result. A vibration at Γ is imaginary, at 86i cm⁻¹, so in PBEsol+U the crystal would distort, unless zero-point motion or heat holds it. The ions' response holds only at a minimum. Moving the atoms along the vibration at 86i cm⁻¹ would lower the space group to P-1. From the electrons and the real vibrations alone, the static permittivity would be 210 along b, and from 9.52 to 14.5 in the plane of a and c, with a mean of 78.0. That leaves out a polar vibration that came out imaginary or at zero, so a real crystal's value may be far higher for a field along that vibration's dipole.", "Optical vibrations at Γ, without the longitudinal shift, run from 86i to 484 cm⁻¹, and number 33. Other imaginary ones lie at 72i and 50i cm⁻¹. The lowest optical vibration's kinetic energy is 87% F and 12% Fe, and the highest one's 90% F. With the field that a long polar wave brings, the highest frequency in any direction is 509 cm⁻¹, and that vibration's kinetic energy is 63% F and 35% Fe.", "By site, the lowest vibration's kinetic energy is 48% F3, 28% F4 and 12% Fe.", "The remaining notes are on the crystal's structure and ground state.", "The crystal's relaxation moved far from the starting structure."]}, "run_times": {"this_property": ["PBEsol+U single point, 4 runs (12 atoms, spin-polarised): from 7 s (24 k-points, light settings) to 21 s (50 k-points) on 4 vCPUs (Intel Xeon), summing to 59 s.", "PBEsol+U search for the lowest filling of the orbitals, 2 runs (12 atoms, 16 k-points, spin-polarised, light settings): 14 to 31 s each on 4 vCPUs (Intel Xeon).", "PBEsol+U relaxation, 3 runs (12 atoms, spin-polarised): from 23 s (96 k-points, 10 steps) to 1.7 min (192 k-points, 8 steps) on 16 vCPUs (Intel Xeon), summing to 2.8 min.", "PBEsol+U single point with band energies, 5 runs (12 atoms, 480 k-points, spin-polarised): from 33 s (bands at 17 k-points) to 62 s (bands at 47 k-points) on 16 vCPUs (Intel Xeon), summing to 4.1 min.", "PBEsol+U DFPT Γ-point phonons, permittivity and Born charges with their ground state (12 atoms, 192 k-points, spin-polarised): 38 min on 32 vCPUs (Intel Xeon).", "PBEsol+U DFPT permittivity and Born charges with their ground state (12 atoms, 784 k-points, spin-polarised): 1.8 h on 32 vCPUs (Intel Xeon).", "Together these used 79 vCPU-hours."]}}